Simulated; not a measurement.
{"subject": "A step of wet etching: the Si–N bond of SiF₃–N(SiH₃)₂, attacked in water by OH⁻, with 1 further water molecule", "context": "The cluster is a free molecule that stands for one site of silicon nitride, with no lattice to hold it. The etchant is met in TMAH, KOH and ammonia baths. Clusters and etchants are crossed systematically, so this needn't be a workable etch, and one step's rate isn't a film's etch rate.", "cluster_smiles": "F[Si:1](F)(F)[N:2]([SiH3])[SiH3]", "etchant_smiles": "[OH-:3]", "numbered_atoms": "1 is the centre, 2 leaves it, and 3 or an atom like it attacks. Protons on N, O, S and halogens are free to move, so the names are of the starting forms.", "total_charge": -1, "method": {"search": "A learned potential (OrbMol-v2), with a correction for the solvent that we fitted to DFT, searched at random for the complexes, intermediates and saddles, with protons passing directly or by way of the other molecules. It kept only paths on which the named etchant breaks the named bond, though a water may bind the centre too, and which leave the cluster's other bonds whole. So an attack by another of the molecules, on another bond or on a capping group may be faster. Most of that search ran on a quicker network that we taught to copy the potential, which then refined the lowest. All structures are closed shells, so no path by way of radicals, or of the solid's own electrons and holes, was searched.", "structures_and_vibrations": "B3LYP-D4 in PySCF, in a C-PCM continuum of water with SMD's radii (but at least 2 Å for metals), then converged the lowest candidates, followed each saddle downhill to both its ends by relaxations in short steps, and gave the vibrations, by differences of its forces. Its basis is def2-SVP on H to F, and def2-TZVP on heavier atoms without the main groups' f functions, with diffuse functions on N, chalcogens and halogens. Every structure, vibration and energy here is from DFT or beyond. ", "energies": "Final energies are single points by PySCF, in the def2-TZVPD basis with density fitting, in SMD's continuum of water at 25 °C, with SMD18's radii for Br and I and at least 2 Å for each metal. Elements past Kr have def2's scalar-relativistic core potentials, and there is no other relativity, no spin–orbit coupling and no counterpoise correction. The second continuum is C-PCM, with 1.2 times the van der Waals radii (1.32 Å for H, and at least 2.4 Å for metals) and no surface tensions. The values in a vacuum are on the same structures. There most ions with two or more negative charges don't bind their last electrons, which only the basis holds in. CCSD(T) is a composite estimate of its basis limit in a vacuum, with ωB97M-V's solvation energy added: Hartree–Fock in quadruple zeta, MP2's correlation extrapolated from triple and quadruple zeta (both by PySCF), and Psi4's DLPNO-CCSD(T) less its local MP2 in triple zeta, with its normal cut-offs, but for a tight one on pairs and looser ones on triples. The bases are jun-cc-pV(n+d)Z for H, B to F and Al to Cl, cc-pwCVnZ for the d block, and aug-cc-pwCVnZ less its highest diffuse shell for the heavier p block, with core potentials from Cu on. The d block's outer cores and the heavier p block's d shells are correlated, and other cores are frozen. On 14 small reactions of ours, the local approximation was 0.014 eV (0.6% of their mean size) from canonical CCSD(T) on average, and at most 0.04 eV (3%), and bound every complex a little too weakly.", "charges_and_bond_orders": "Charges, Wiberg's bond orders (both in intrinsic atomic orbitals) and frontier levels are ωB97M-V's in SMD. Atoms are numbered by their lines in that point's own structure, and angles are in degrees.", "free_energies": "A free energy adds to each method's energy the zero-point and thermal terms of a rigid rotor and harmonic oscillator, with Grimme's free-rotor entropy for soft modes, at 1 mol/L. Each state is the lowest arrangement that was found for it, with no symmetry number or entropy of conformers, so values are for one bond. Changes of conformer and of hydrogen bonds, the moves of protons away from an intermediate's centre or within the reactants' and products' complexes, and a metal's uptake of water are all taken to be fast.", "barriers_and_rates": "The barrier is the largest rise in free energy along the path, from the separate reactants, their complex, or any intermediate that is reached before that rise's top. B3LYP-D4, with estimated thermal terms, judges which minima off the path are so reached. But where such a minimum seemed deep enough to raise the barrier, and its way in lay within about 30 kJ/mol of that top, ωB97M-V at 25 °C settles it for all methods. Every method's barrier is along the path that is lowest by ωB97M-V, which needn't be its own lowest. Rates are Eyring's, with no tunnelling or recrossing. The continuum is that of pure water at 25 °C at every temperature, which is a rough stand-in for a hot or concentrated bath, and its own entropy is counted in the energy. Bringing molecules together costs a gas's entropy here, so a barrier from the separate reactants probably grows too fast with temperature, by roughly 15 kJ/mol in 100 K, and these rates give no reliable activation energy."}, "known_errors": "These calculations missed their check against measurements, in every method. On 31 measured rates of molecules in water, ωB97M-V's barriers are 13 kJ/mol (17%) off on average, which is over a hundredfold in rate. It orders 49 of 53 clearly different pairs of molecules' rates rightly, but its differences are about as far off as the measured ones are large. Against 19 etch rates of Si, Ge and their compounds, each taken as one site's barrier, it's 27 kJ/mol (30%) off, and orders only 16 of 21 clear pairs rightly, so it doesn't predict selectivities. Its 22 activation energies are 30 kJ/mol (51%) too low on average. No molecule tested an oxidation, fluoride's attack on Si, or any bond of Si or Ge but Si–O, and nothing tested HfO₂, ZrO₂, a low-k film or any III–V compound but AlN. For Si–N bonds, ωB97M-V's barriers are 38 kJ/mol (40%) too low on average against six etch rates of silicon nitride, and they wrongly make it faster than silica in dilute HF. The continuum alone hydrates a small ion too weakly, so with few waters the separate reactants lie too high, by tens of kJ/mol where there are none, and the levels above them are too low. The barrier can still be much higher, with so little water to carry a proton or hydrate the group that leaves. Water's own path also runs in such a bath, so a barrier above water's doesn't mean that this etchant slows the step. In our own tests, three new searches in place of the one, with an earlier and less thorough way of following them up, moved 102 barriers by 4 kJ/mol (6%) on average, 13 of them by over 10, and by at most 26. Converging and vibrating the structures again in a triple-zeta basis on every atom moved 21 smaller cases' barriers by 1.2 kJ/mol (1.4%) on average, and by at most 4. The forces leave out the grid's response. Adding it, on a finer grid, moved 34 structures' free energies by 0.3 kJ/mol on average (0.4% of a typical barrier), and by at most 3.", "separate_reactants": {"about": "The zero of every level is the cluster alone at 1 mol/L, and the etchant together with its waters at 1 mol/L, each in the continuum.", "cluster": {"centre": "Si2", "centre's_charge": 2.08, "centre's_neighbours": [{"atoms": "Si2–N5", "group": "N(Si)(Si), which leaves", "length_ang": 1.675, "bond_order": 0.83, "charge": -1.36, "hydrogen_bonds_accepted": 0}, {"atoms": "Si2–F1", "group": "F", "length_ang": 1.591, "bond_order": 0.66, "charge": -0.56, "hydrogen_bonds_accepted": 0, "angle_from_the_leaving_atom": 114}, {"atoms": "Si2–F3", "group": "F", "length_ang": 1.592, "bond_order": 0.65, "charge": -0.56, "hydrogen_bonds_accepted": 0, "angle_from_the_leaving_atom": 110}, {"atoms": "Si2–F4", "group": "F", "length_ang": 1.592, "bond_order": 0.66, "charge": -0.56, "hydrogen_bonds_accepted": 0, "angle_from_the_leaving_atom": 114}], "highest_filled_eV": -10.519, "lowest_empty_eV": 0.73}, "etchant_with_its_waters": {"molecules": "OH⁻ + H₂O", "highest_filled_eV": -9.357}}, "mechanism": "associative: the centre takes a new group, and the bond breaks afterwards", "lowest_path_found": [{"point": "the reactants' complex", "molecules": "Si₃H₆NF₃ + OH⁻ + H₂O", "free_energy_at_25_C_kJ_per_mol": {"ωB97M-V": 28.4, "PBE0-D3(BJ)": 29.7, "r²SCAN-D4": 26.6, "LC-ωPBE-D3(BJ)": 30.2, "CCSD(T)": 30.6, "ωB97M-V in C-PCM": 34.1}, "energy_without_thermal_terms_by_ωB97M-V_kJ_per_mol": -17.1, "centre": "Si2", "centre's_charge": 2.06, "centre's_neighbours": [{"atoms": "Si2–N5", "group": "N(Si)(Si), which leaves", "length_ang": 1.676, "bond_order": 0.83, "charge": -1.35, "hydrogen_bonds_accepted": 0}, {"atoms": "Si2–F1", "group": "F", "length_ang": 1.594, "bond_order": 0.65, "charge": -0.57, "hydrogen_bonds_accepted": 0, "angle_from_the_leaving_atom": 113}, {"atoms": "Si2–F3", "group": "F", "length_ang": 1.59, "bond_order": 0.66, "charge": -0.56, "hydrogen_bonds_accepted": 0, "angle_from_the_leaving_atom": 114}, {"atoms": "Si2–F4", "group": "F", "length_ang": 1.59, "bond_order": 0.66, "charge": -0.56, "hydrogen_bonds_accepted": 0, "angle_from_the_leaving_atom": 111}]}, {"point": "held point 1", "what": "No lower saddle was found for this part, in which Si2–O9 forms and H18 moves from O9 to O8. In its place this is the structure relaxed with Si2–O9 held apart, from which DFT falls to the bonded side when it's let go.", "force_left_on_that_bond_eV_per_ang": 0.08, "free_energy_at_25_C_kJ_per_mol": {"ωB97M-V": 28.4, "PBE0-D3(BJ)": 32.3, "r²SCAN-D4": 26.6, "LC-ωPBE-D3(BJ)": 31.8, "CCSD(T)": 32.2, "ωB97M-V in C-PCM": 31.5}, "energy_without_thermal_terms_by_ωB97M-V_kJ_per_mol": -17.9, "centre": "Si2", "centre's_charge": 2.06, "centre's_neighbours": [{"atoms": "Si2–N5", "group": "N(Si)(Si), which leaves", "length_ang": 1.676, "bond_order": 0.83, "charge": -1.35, "hydrogen_bonds_accepted": 0}, {"atoms": "Si2–F1", "group": "F", "length_ang": 1.588, "bond_order": 0.66, "charge": -0.56, "hydrogen_bonds_accepted": 0, "angle_from_the_leaving_atom": 113}, {"atoms": "Si2–F3", "group": "F", "length_ang": 1.598, "bond_order": 0.64, "charge": -0.57, "hydrogen_bonds_accepted": 0, "angle_from_the_leaving_atom": 111}, {"atoms": "Si2–F4", "group": "F", "length_ang": 1.592, "bond_order": 0.65, "charge": -0.57, "hydrogen_bonds_accepted": 0, "angle_from_the_leaving_atom": 116}, {"atoms": "Si2–O9", "group": "OH₂", "length_ang": 3.367, "bond_order": 0, "charge": -0.89, "hydrogen_bonds_accepted": 0, "angle_from_the_leaving_atom": 78}]}, {"point": "intermediate 1", "what": "an adduct", "molecules": "Si₃H₇NOF₃⁻ + H₂O", "free_energy_at_25_C_kJ_per_mol": {"ωB97M-V": -110.1, "PBE0-D3(BJ)": -102.1, "r²SCAN-D4": -106.6, "LC-ωPBE-D3(BJ)": -107.5, "CCSD(T)": -103.9, "ωB97M-V in C-PCM": -126.6}, "energy_without_thermal_terms_by_ωB97M-V_kJ_per_mol": -175.0, "centre": "Si2", "centre's_charge": 1.95, "centre's_neighbours": [{"atoms": "Si2–N5", "group": "N(Si)(Si), which leaves", "length_ang": 1.748, "bond_order": 0.71, "charge": -1.33, "hydrogen_bonds_accepted": 0}, {"atoms": "Si2–F1", "group": "F", "length_ang": 1.709, "bond_order": 0.48, "charge": -0.63, "hydrogen_bonds_accepted": 0, "angle_from_the_leaving_atom": 92}, {"atoms": "Si2–F3", "group": "F", "length_ang": 1.724, "bond_order": 0.48, "charge": -0.64, "hydrogen_bonds_accepted": 0, "angle_from_the_leaving_atom": 91}, {"atoms": "Si2–F4", "group": "F", "length_ang": 1.647, "bond_order": 0.59, "charge": -0.6, "hydrogen_bonds_accepted": 0, "angle_from_the_leaving_atom": 119}, {"atoms": "Si2–O9", "group": "OH", "length_ang": 1.681, "bond_order": 0.68, "charge": -0.89, "hydrogen_bonds_accepted": 1, "angle_from_the_leaving_atom": 123}]}, {"point": "saddle 1", "what": "Between the two ends of its descents, Si2–N5 breaks, H16 moves from O8 to O9 and H17 moves from O9 to N5.", "unstable_mode_per_cm": "186i", "that_mode_mostly_changes": ["O9–H17", "N5–H17"], "free_energy_at_25_C_kJ_per_mol": {"ωB97M-V": -13.9, "PBE0-D3(BJ)": -15.9, "r²SCAN-D4": -25.8, "LC-ωPBE-D3(BJ)": -15.5, "CCSD(T)": -6.7, "ωB97M-V in C-PCM": -28.6}, "energy_without_thermal_terms_by_ωB97M-V_kJ_per_mol": -73.9, "centre": "Si2", "centre's_charge": 1.98, "centre's_neighbours": [{"atoms": "Si2–N5", "group": "NH(Si)(Si), which leaves", "length_ang": 2.01, "bond_order": 0.43, "charge": -1.17, "hydrogen_bonds_accepted": 0}, {"atoms": "Si2–F1", "group": "F", "length_ang": 1.641, "bond_order": 0.57, "charge": -0.59, "hydrogen_bonds_accepted": 0, "angle_from_the_leaving_atom": 87}, {"atoms": "Si2–F3", "group": "F", "length_ang": 1.642, "bond_order": 0.57, "charge": -0.59, "hydrogen_bonds_accepted": 0, "angle_from_the_leaving_atom": 86}, {"atoms": "Si2–F4", "group": "F", "length_ang": 1.678, "bond_order": 0.55, "charge": -0.64, "hydrogen_bonds_accepted": 0, "angle_from_the_leaving_atom": 174}, {"atoms": "Si2–O8", "group": "OH", "length_ang": 1.627, "bond_order": 0.81, "charge": -0.97, "hydrogen_bonds_accepted": 0, "angle_from_the_leaving_atom": 92}], "other_changing_bonds": [{"atoms": "N5–H17", "length_ang": 1.137, "bond_order": 0.6}, {"atoms": "O8–H16", "length_ang": 1.035, "bond_order": 0.63}, {"atoms": "O9–H16", "length_ang": 1.518, "bond_order": 0.21}, {"atoms": "O9–H17", "length_ang": 1.457, "bond_order": 0.24}]}, {"point": "the products' complex", "molecules": "SiH₂O₂F₃⁻ + Si₂H₇N", "free_energy_at_25_C_kJ_per_mol": {"ωB97M-V": -124.4, "PBE0-D3(BJ)": -117.5, "r²SCAN-D4": -125.1, "LC-ωPBE-D3(BJ)": -121.1, "CCSD(T)": -121.2, "ωB97M-V in C-PCM": -141.9}, "energy_without_thermal_terms_by_ωB97M-V_kJ_per_mol": -187.2, "centre": "Si2", "centre's_charge": 1.99, "centre's_neighbours": [{"atoms": "Si2–N5", "group": "NH(Si)(Si), which leaves", "length_ang": 3.851, "bond_order": 0, "charge": -1.18, "hydrogen_bonds_accepted": 1}, {"atoms": "Si2–F1", "group": "F", "length_ang": 1.696, "bond_order": 0.5, "charge": -0.66, "hydrogen_bonds_accepted": 0}, {"atoms": "Si2–F3", "group": "F", "length_ang": 1.739, "bond_order": 0.47, "charge": -0.66, "hydrogen_bonds_accepted": 1}, {"atoms": "Si2–F4", "group": "F", "length_ang": 1.649, "bond_order": 0.57, "charge": -0.62, "hydrogen_bonds_accepted": 0}, {"atoms": "Si2–O8", "group": "OH", "length_ang": 1.663, "bond_order": 0.72, "charge": -0.93, "hydrogen_bonds_accepted": 0}, {"atoms": "Si2–O9", "group": "OH", "length_ang": 1.672, "bond_order": 0.7, "charge": -0.93, "hydrogen_bonds_accepted": 0}]}], "barrier": {"at_25_C_kJ_per_mol": {"ωB97M-V": 96.2, "PBE0-D3(BJ)": 86.2, "r²SCAN-D4": 80.8, "LC-ωPBE-D3(BJ)": 92.0, "CCSD(T)": 97.2, "ωB97M-V in C-PCM": 98.0}, "range_over_the_methods_kJ_per_mol": 17.2, "that_range_as_percent_of_ωB97M-V's_barrier": 18, "by_ωB97M-V_it_runs": "from intermediate 1 to saddle 1", "its_parts_by_ωB97M-V_kJ_per_mol": {"energy_in_a_vacuum": 119.2, "the_continuum": -18.0, "zero_point_energy": -9.2, "thermal_enthalpy": -3.7, "minus_T_times_entropy": 8.0}, "the_same_rise_by_the_structures'_B3LYP-D4_kJ_per_mol": 90.4}, "rates": [{"celsius": 25, "barrier_by_ωB97M-V_kJ_per_mol": 96.2, "log10_of_the_rate_per_second_with_1_mol_per_L_of_etchant": {"ωB97M-V": -4.1, "PBE0-D3(BJ)": -2.3, "r²SCAN-D4": -1.4, "LC-ωPBE-D3(BJ)": -3.3, "CCSD(T)": -4.2, "ωB97M-V in C-PCM": -4.4}}, {"celsius": 80, "barrier_by_ωB97M-V_kJ_per_mol": 97.4, "log10_of_the_rate_per_second_with_1_mol_per_L_of_etchant": {"ωB97M-V": -1.5, "PBE0-D3(BJ)": -0.1, "r²SCAN-D4": 0.7, "LC-ωPBE-D3(BJ)": -0.9, "CCSD(T)": -1.7, "ωB97M-V in C-PCM": -1.8}}], "net_reaction": {"about": "That bond's reaction with the neutral reagent, between separate molecules in the continuum with no explicit water, each at 1 mol/L but for water, which is pure. Against eight measured equilibria, ωB97M-V's net reactions are 28 kJ/mol (109%) too favourable for the four in which HF replaces a borate's OH, and 6 (47%) off on average for the rest.", "smiles": "F[Si](F)(F)N([SiH3])[SiH3] + O >> O[Si](F)(F)F + [SiH3]N[SiH3]", "free_energy_at_25_C_kJ_per_mol": {"ωB97M-V": -38.2, "PBE0-D3(BJ)": -36.5, "r²SCAN-D4": -42.2, "LC-ωPBE-D3(BJ)": -33.6, "CCSD(T)": -39.1, "ωB97M-V in C-PCM": -42.2}, "energy_without_thermal_terms_by_ωB97M-V_kJ_per_mol": -18.8}, "other_saddles_or_held_points": {"about": "These are the structures' own B3LYP-D4 energies, with no thermal terms, above the reactants' complex. None is on the paths above.", "list": [{"between": ["the products' complex", "an adduct"], "is_a_saddle": true, "energy_kJ_per_mol": -118.9, "changing_bonds_ang": ["Si–N 2.29"]}, {"between": ["intermediate 1", "an adduct"], "is_a_saddle": true, "energy_kJ_per_mol": -78.6, "changing_bonds_ang": ["Si–O 2.81"]}]}, "starts_in_the_search": 10634, "series": ["Si–N(SiH₃)₂, with NH₂ or F on the centre, in which what changes is the number of F groups on the centre", "SiF₃ bound to N, in which what changes is the group that leaves", "SiF₃ bound to SiH₃ through a bridge, in which what changes is the bridge", "SiF₃–N(SiH₃)₂ with each etchant"], "structures_ang": {"the separate cluster": ["F -1.927 -1.935 0.408", "Si -1.650 -0.385 0.175", "F -2.467 0.034 -1.125", "F -2.358 0.335 1.406", "N -0.030 0.000 -0.006", "Si 1.137 -0.373 1.275", "Si 0.601 0.782 -1.466", "H 1.771 0.876 1.752", "H 2.174 -1.291 0.753", "H 0.373 -1.018 2.368", "H 2.046 0.982 -1.212", "H 0.401 -0.089 -2.646", "H -0.073 2.082 -1.682"], "the reactants' complex": ["F -1.671 1.903 -2.057", "Si -0.478 1.014 -1.484", "F 0.722 2.044 -1.319", "F -0.091 0.003 -2.649", "N -0.876 0.190 -0.080", "Si -0.952 -1.578 0.016", "Si -1.324 1.080 1.384", "O 2.494 -0.446 1.459", "O 2.819 -0.485 -1.060", "H -1.090 -1.892 1.456", "H 0.277 -2.180 -0.542", "H -2.132 -2.081 -0.724", "H -1.331 2.517 1.026", "H -2.666 0.648 1.834", "H -0.333 0.821 2.453", "H 1.738 0.100 1.715", "H 2.643 -0.467 -0.029", "H 2.251 -1.190 -1.401"], "held point 1": ["F 1.851 1.128 1.813", "Si 1.675 0.854 0.258", "F 3.153 0.682 -0.325", "F 1.180 2.220 -0.392", "N 0.736 -0.492 -0.080", "Si 0.728 -1.177 -1.715", "Si -0.298 -1.329 1.088", "O -2.205 1.517 -0.978", "O -1.345 1.814 1.397", "H 1.176 -0.123 -2.654", "H 1.634 -2.345 -1.794", "H -0.657 -1.605 -2.015", "H -1.727 -1.106 0.788", "H 0.041 -0.894 2.456", "H -0.015 -2.778 0.929", "H -2.221 0.573 -1.188", "H -1.994 1.401 1.981", "H -1.711 1.662 0.429"], "intermediate 1": ["F -1.633 0.994 0.716", "Si 0.054 1.242 0.602", "F 1.746 1.565 0.545", "F -0.222 2.852 0.394", "N 0.163 0.203 -0.800", "Si -1.277 -0.602 -1.368", "Si 1.709 -0.021 -1.577", "O -1.088 -1.739 2.702", "O 0.198 0.671 2.177", "H -0.892 -1.452 -2.525", "H -2.324 0.331 -1.851", "H -1.874 -1.509 -0.354", "H 2.281 1.239 -2.114", "H 2.717 -0.671 -0.703", "H 1.501 -0.925 -2.738", "H -0.642 -0.879 2.526", "H 1.109 0.655 2.504", "H -1.528 -1.954 1.865"], "saddle 1": ["F -2.173 0.760 0.595", "Si -1.600 -0.711 0.149", "F -1.054 -1.659 1.374", "F -3.128 -1.383 0.319", "N 0.231 0.118 0.145", "Si 1.549 -1.031 0.515", "Si 0.373 1.680 0.992", "O -1.474 -1.110 -1.423", "O 0.432 0.239 -2.417", "H 2.799 -0.488 -0.065", "H 1.712 -1.154 1.980", "H 1.245 -2.336 -0.105", "H -0.276 2.740 0.193", "H -0.197 1.586 2.351", "H 1.823 1.982 1.112", "H -0.733 -0.617 -1.951", "H 0.381 0.323 -0.964", "H 0.089 1.060 -2.799"], "the products' complex": ["F -0.130 3.534 -1.739", "Si 0.668 2.090 -1.348", "F 1.530 0.617 -1.013", "F 0.960 1.833 -2.950", "N -0.215 -1.187 0.473", "Si -1.244 -2.334 -0.326", "Si -0.113 -0.844 2.173", "O -0.738 1.478 -0.703", "O 1.789 2.963 -0.466", "H -1.447 -1.909 -1.733", "H -2.539 -2.359 0.395", "H -0.689 -3.715 -0.340", "H 0.771 -1.785 2.912", "H 0.421 0.528 2.360", "H -1.480 -0.945 2.738", "H 0.642 -0.955 -0.045", "H -0.660 0.582 -0.319", "H 2.476 2.409 -0.069"]}, "run_times": ["search by a learned potential (OrbMol-v2) plus a model of solvation, 2 runs (13 to 18 atoms): 105 to 1,435 s each on 16 vCPUs (AMD EPYC).", "convergence of saddles, with the descents to their ends, by B3LYP-D4 in C-PCM water, in PySCF, 6 runs (18 atoms): 266 to 620 s each on 8 vCPUs (AMD EPYC, Intel Xeon).", "relaxation of the lowest candidates by B3LYP-D4 in C-PCM water, in PySCF, 3 runs (18 atoms): 280 to 316 s each on 8 vCPUs (Intel Xeon).", "vibrations by B3LYP-D4 in C-PCM water, in PySCF, 6 runs (13 to 18 atoms): 154 to 305 s each on 16 vCPUs (AMD EPYC, Intel Xeon).", "def2-TZVPD single points in PySCF, in four functionals in SMD water, and in ωB97M-V also in C-PCM and a vacuum, 12 runs (3 to 18 atoms): 18 to 446 s each on 4 vCPUs (AMD EPYC, Intel Xeon).", "relaxation of the lowest candidates by B3LYP-D4 in C-PCM water, in PySCF, 5 runs (3 to 13 atoms): 16 to 225 s each on 4 vCPUs (AMD EPYC).", "search by a learned potential (OrbMol-v2) plus a model of solvation, 4 runs (3 to 10 atoms): 10 to 234 s each on 4 vCPUs (AMD EPYC).", "vibrations by B3LYP-D4 in C-PCM water, in PySCF, 4 runs (3 to 10 atoms): 7 to 86 s each on 4 vCPUs (AMD EPYC)."]}